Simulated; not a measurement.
{"subject": "Diffusion of Os along the Σ5 (310)[001] symmetric tilt boundary of Rh (fcc)", "series": ["Solutes and the host's own atoms diffusing along the Σ5 (310)[001] symmetric tilt boundary of Rh (fcc), in which the moving element changes", "Diffusion of Os along grain boundaries of Rh (fcc), in which the boundary changes", "Diffusion of Os along the Σ5 (310)[001] symmetric tilt boundary of metals, in which the host changes"], "method": "Plane-wave PAW r²SCAN, at a cutoff of 540 eV, with no spin–orbit coupling, zero-point energy, tunnelling or entropy. The periodic cell has 152 sites and one defect, 9.7 Å from its images. Its size is fixed, as are the atoms at its second boundary, 11.8 Å away. The perfect crystal's cell has 108 sites, and meshes that are about as dense. A learned potential proposed the defect's forms and the hops between them, some of several atoms at once, within about 4.5 Å of the boundary. An optimiser of ours then relaxed on r²SCAN's forces the forms that might be lowest, and the forms and saddles of the lowest routes, aiming at 0.03 eV/Å, on 4 k-points and with a Gaussian smearing of 0.25 eV. Those runs had no spin. It passed by those of the host's hops that the potential, corrected by the case's DFT results, put about 0.3 eV or more under their route's top. Hops in which atoms pass from site to site in a ring round the cell were left out. Each relaxed hop was traced from end to end, in steps that move no atom by more than about 1 Å, so a short one may have no points but its ends and its top. No frequencies were calculated. Each energy is a single point on 28 k-points, with a search for lower electronic states, extrapolated from a smearing of 0.15 eV. There the program solves a few k-points and interpolates to the rest, and the search's trials take a coarser mesh. The other methods are such single points on r²SCAN's deciding structures, on 28 k-points, scaled to their own volume of Rh: PBEsol (360 eV, lengths × 0.9943) and RPBE (360 eV, lengths × 1.0142). Lengths, charges and moments are r²SCAN's. A route is a chain of hops that carries Os on without end, at least partly along the named direction, and its migration barrier is its highest point over that defect's lowest form. A guest and its vacancy or extra atom travel together, within about half the cell's width, so routes on which they part are left out. Each activation energy counts from the lowest state in its own cell, so where the boundary binds the mover it can have a higher one than the crystal and still carry more. An activation energy adds the cost of forming that defect from the lowest state of Os in the same cell, with the host's atoms taken from or given to the perfect crystal.", "known_errors": "In random cases without a gap, a second search, twice as hard and on another potential, changed the easiest direction's value by 0.03 eV on average (2% of the mean value), and by over 0.1 eV in 4 of 32, and the other direction's by 0.02 eV on average (1% of the mean value), and by over 0.1 eV in 3 of 32. In tests, mostly of metals' grain boundaries, a new search in a cell of about twice the area changed the easiest direction's value by 0.15 eV on average (8% of the mean value), and by over 0.1 eV in 7 of 12, and the other direction's by 0.13 eV on average (6% of the mean value), and by over 0.1 eV in 3 of 11. One ordered boundary or interface at 0 K isn't a real one, which is more disordered and has many routes.", "lab_check": "This sort missed its lab check, of activation energies in metals. Differences between guests in one metal were off by 0.41 eV, or 148% of their measured size. Differences between metals' self-diffusion were off by 0.50 eV, or 54% of their measured size. Most guests' measurements are of the triple product, which includes segregation, and were compared with the route's top over the guest in the perfect crystal. The median of three of our higher-energy boundaries stood for a polycrystal. Each was taken in its easiest direction, though a real polycrystal needs the harder ones too.", "clean_boundary": {"method": "r²SCAN", "crystal": "fcc", "sigma": 5, "disorientation_deg": 36.87, "energy_J_m2": 1.458, "excess_volume_A": 0.35, "work_of_separation_J_m2": 4.14, "roomiest_hole_radius_A": 2.08, "roomiest_hole_radius_in_the_bulk_A": 1.9, "repeat_in_coincidence_cells": 1, "found_by": "A search of 3,467 trials on interatomic potentials, ranked by the learned PET-MAD, varied the grains' slide, the boundary's number of atoms and its repeat, at the crystal's composition. r²SCAN relaxed the lowest candidates, and this is the lowest of those that ended soundly, or the simplest that ties with it."}, "doubts": ["Some of these results are doubtful; see the notes after them."], "in_the_perfect_crystal": [{"defect": "Os on a site", "searched": {"PET-MAD": {"starts": 5, "forms": 1}, "r²SCAN": {"forms": 1}}, "forms": [{"form": "A", "Os": {"neighbours_A": {"Rh": [2.67, 2.67, 2.67, 2.67, 2.67, 2.67, 2.67, 2.67, 2.67, 2.67, 2.67, 2.67]}, "next_atom_beyond_those_A": 3.81, "Voronoi_volume_A3": 13.4, "from_the_nearest_Rh_site_A": 0.0, "Bader_charge_e": 0.19}, "over_the_lowest_form_eV": {"r²SCAN": 0.0}}], "lowest_form_over_the_lowest_state_of_Os_here_eV": {"r²SCAN": 0.0, "PBEsol": 0.0, "RPBE": 0.0}}, {"defect": "Os in place of Rh, with one Rh vacancy", "searched": {"PET-MAD": {"starts": 20, "forms": 6, "paths": 12}, "r²SCAN": {"forms": 6, "paths": 1}}, "forms": [{"form": "A", "Os": {"neighbours_A": {"Rh": [2.66, 2.66, 2.66, 2.66, 2.67, 2.67, 2.68, 2.68, 2.68, 2.68, 2.69, 2.69]}, "next_atom_beyond_those_A": 3.8, "Voronoi_volume_A3": 13.5, "from_the_nearest_Rh_site_A": 0.02, "Bader_charge_e": 0.2}, "emptiest_Rh_site_before_it_was_emptied": {"neighbours_A": {"Rh": [2.69, 2.69, 2.69, 2.69, 2.69, 2.69, 2.69, 2.69, 2.69, 2.69, 2.69, 2.69]}, "next_atom_beyond_those_A": 3.8, "Voronoi_volume_A3": 13.7}, "nearest_atom_to_that_site_now_A": 2.64, "Os_to_that_A": 5.35, "over_the_lowest_form_eV": {"r²SCAN": 0.0}}, {"form": "B", "Os": {"neighbours_A": {"Rh": [2.67, 2.67, 2.67, 2.67, 2.67, 2.67, 2.67, 2.67, 2.67, 2.67, 2.67, 2.67]}, "next_atom_beyond_those_A": 3.81, "Voronoi_volume_A3": 13.5, "from_the_nearest_Rh_site_A": 0.0, "Bader_charge_e": 0.19}, "emptiest_Rh_site_before_it_was_emptied": {"neighbours_A": {"Rh": [2.69, 2.69, 2.69, 2.69, 2.69, 2.69, 2.69, 2.69, 2.69, 2.69, 2.69, 2.69]}, "next_atom_beyond_those_A": 3.8, "Voronoi_volume_A3": 13.7}, "nearest_atom_to_that_site_now_A": 2.64, "Os_to_that_A": 7.11, "over_the_lowest_form_eV": {"r²SCAN": 0.01}}, {"form": "C", "Os": {"neighbours_A": {"Rh": [2.67, 2.67, 2.67, 2.67, 2.67, 2.67, 2.67, 2.67, 2.67, 2.67, 2.68, 2.68]}, "next_atom_beyond_those_A": 3.81, "Voronoi_volume_A3": 13.5, "from_the_nearest_Rh_site_A": 0.0, "Bader_charge_e": 0.18}, "emptiest_Rh_site_before_it_was_emptied": {"neighbours_A": {"Rh": [2.69, 2.69, 2.69, 2.69, 2.69, 2.69, 2.69, 2.69, 2.69, 2.69, 2.69, 2.69]}, "next_atom_beyond_those_A": 3.8, "Voronoi_volume_A3": 13.7}, "nearest_atom_to_that_site_now_A": 2.64, "Os_to_that_A": 6.01, "over_the_lowest_form_eV": {"r²SCAN": 0.04}}, {"form": "D", "Os": {"neighbours_A": {"Rh": [2.63, 2.63, 2.63, 2.63, 2.64, 2.66, 2.66, 2.67, 2.67, 2.67, 2.68]}, "next_atom_beyond_those_A": 3.78, "Voronoi_volume_A3": 14.1, "from_the_nearest_Rh_site_A": 0.0, "Bader_charge_e": 0.19}, "emptiest_Rh_site_before_it_was_emptied": {"neighbours_A": {"Rh": [2.69, 2.69, 2.69, 2.69, 2.69, 2.69, 2.69, 2.69, 2.69, 2.69, 2.69, 2.69]}, "next_atom_beyond_those_A": 3.8, "Voronoi_volume_A3": 13.7}, "nearest_atom_to_that_site_now_A": 2.61, "Os_to_that_A": 2.68, "over_the_lowest_form_eV": {"r²SCAN": 0.08}}], "lowest_form_over_the_lowest_state_of_Os_here_eV": {"r²SCAN": 1.78, "PBEsol": 2.02, "RPBE": 1.67}, "main_hops": [{"hop": 1, "between_forms": ["D", "D"], "atoms_that_move_A": [["Os", 2.68]], "Os_at_the_top": {"neighbours_A": {"Rh": [2.43, 2.43, 2.44, 2.44, 2.86, 2.86, 2.9, 2.9]}, "next_atom_beyond_those_A": 3.54, "Voronoi_volume_A3": 16.9, "Bader_charge_e": 0.29, "moment_muB": 1.07}, "top_over_its_two_ends_eV": {"r²SCAN": [2.53, 2.53]}, "top_over_the_lowest_form_eV": {"r²SCAN": 2.61}}], "lowest_route_in_any_direction": {"hops_in_a_repeat": 4, "repeat_A": 2.69, "highest_hop": 1, "migration_barrier_eV": {"r²SCAN": 2.61, "PBEsol": 2.79, "RPBE": 2.47}}}, {"defect": "Os as an interstitial, or on a site beside an interstitial Rh atom", "not_calculated": "The learned potential put this defect's forms, and any routes that it found, over 1 eV above another's."}], "at_the_boundary": [{"defect": "Os on a site", "searched": {"PET-MAD": {"starts": 23, "forms": 7}, "r²SCAN": {"forms": 2}}, "forms": [{"form": "A", "Os": {"height_A": 3.46, "neighbours_A": {"Rh": [2.61, 2.61, 2.66, 2.67, 2.68, 2.68, 2.68, 2.68, 2.68, 2.68, 2.69, 2.7]}, "next_atom_beyond_those_A": 3.81, "Voronoi_volume_A3": 13.4, "from_the_nearest_Rh_site_A": 0.03, "Bader_charge_e": 0.21}, "over_the_lowest_form_eV": {"r²SCAN": 0.0}}], "lowest_form_over_the_lowest_state_of_Os_here_eV": {"r²SCAN": 0.0, "PBEsol": 0.0, "RPBE": 0.0}}, {"defect": "Os in place of Rh, with one Rh vacancy", "not_calculated": "The learned potential put this defect's forms, and any routes that it found, over 1 eV above another's."}, {"defect": "Os as an interstitial, or on a site beside an interstitial Rh atom", "searched": {"PET-MAD": {"starts": 143, "forms": 70, "paths": 1635}, "r²SCAN": {"forms": 17, "paths": 8, "further_tops_looked_at": 10}}, "forms": [{"form": "A", "Os": {"height_A": 1.76, "neighbours_A": {"Rh": [2.54, 2.56, 2.62, 2.62, 2.63, 2.66, 2.68, 2.68, 2.7, 2.7, 2.74, 2.74]}, "next_atom_beyond_those_A": 3.72, "Voronoi_volume_A3": 13.2, "from_the_nearest_Rh_site_A": 0.03, "Bader_charge_e": 0.21}, "Rh_atom_farthest_off_a_site": {"height_A": 1.23, "neighbours_A": {"Rh": [2.45, 2.48, 2.51, 2.53, 2.62, 2.65, 2.75, 2.78, 2.84, 3.11]}, "next_atom_beyond_those_A": 3.42, "Voronoi_volume_A3": 14.5, "from_the_nearest_Rh_site_A": 1.46}, "Os_to_that_A": 4.29, "host_atoms_well_off_their_sites": 4, "over_the_lowest_form_eV": {"r²SCAN": 0.0}}, {"form": "B", "Os": {"height_A": 2.4, "neighbours_A": {"Rh": [2.49, 2.54, 2.56, 2.56, 2.56, 2.59, 2.63, 2.66, 2.66, 2.79, 2.82]}, "next_atom_beyond_those_A": 3.55, "Voronoi_volume_A3": 13.1, "from_the_nearest_Rh_site_A": 0.16, "Bader_charge_e": 0.2}, "Rh_atom_farthest_off_a_site": {"height_A": 1.21, "neighbours_A": {"Rh": [2.45, 2.49, 2.51, 2.52, 2.6, 2.65, 2.78, 2.78, 2.82, 3.08]}, "next_atom_beyond_those_A": 3.42, "Voronoi_volume_A3": 14.4, "from_the_nearest_Rh_site_A": 1.49}, "Os_to_that_A": 4.11, "host_atoms_well_off_their_sites": 4, "over_the_lowest_form_eV": {"r²SCAN": 0.02}}, {"form": "C", "Os": {"height_A": 0.59, "neighbours_A": {"Rh": [2.48, 2.51, 2.51, 2.52, 2.54, 2.54, 2.62, 2.63, 2.64, 2.98]}, "next_atom_beyond_those_A": 3.58, "Voronoi_volume_A3": 13.2, "from_the_nearest_Rh_site_A": 0.27, "Bader_charge_e": 0.2}, "Rh_atom_farthest_off_a_site": {"height_A": 1.2, "neighbours_A": {"Rh": [2.45, 2.49, 2.5, 2.54, 2.61, 2.67, 2.74, 2.75, 2.83]}, "next_atom_beyond_those_A": 3.1, "Voronoi_volume_A3": 14.4, "from_the_nearest_Rh_site_A": 1.47}, "Os_to_that_A": 4.02, "host_atoms_well_off_their_sites": 4, "over_the_lowest_form_eV": {"r²SCAN": 0.05}}, {"form": "D", "Os": {"height_A": 0.04, "neighbours_A": {"Rh": [2.47, 2.52, 2.54, 2.6, 2.61, 2.63, 2.64, 2.66, 2.74, 2.9]}, "next_atom_beyond_those_A": 3.35, "Voronoi_volume_A3": 14.2, "from_the_nearest_Rh_site_A": 1.21, "Bader_charge_e": 0.21}, "Rh_atom_farthest_off_a_site": {"height_A": 1.22, "neighbours_A": {"Rh": [2.46, 2.48, 2.58, 2.61, 2.68, 2.78, 2.83, 2.83, 3.06], "Os": [2.47]}, "next_atom_beyond_those_A": 3.49, "Voronoi_volume_A3": 14.6, "from_the_nearest_Rh_site_A": 1.52}, "Os_to_that_A": 2.47, "host_atoms_well_off_their_sites": 3, "over_the_lowest_form_eV": {"r²SCAN": 0.27}}, {"form": "E", "Os": {"height_A": 1.81, "neighbours_A": {"Rh": [2.41, 2.5, 2.5, 2.53, 2.55, 2.57, 2.63, 2.64, 2.8, 2.82]}, "next_atom_beyond_those_A": 3.5, "Voronoi_volume_A3": 13.4, "from_the_nearest_Rh_site_A": 0.25, "Bader_charge_e": 0.22}, "Rh_atom_farthest_off_a_site": {"height_A": 0.18, "neighbours_A": {"Rh": [2.35, 2.51, 2.51, 2.53, 2.57, 2.59, 2.6, 2.77, 2.78, 2.88]}, "next_atom_beyond_those_A": 3.48, "Voronoi_volume_A3": 13.5, "from_the_nearest_Rh_site_A": 1.43}, "Os_to_that_A": 3.98, "host_atoms_well_off_their_sites": 2, "over_the_lowest_form_eV": {"r²SCAN": 0.27}}, {"form": "F", "Os": {"height_A": 1.26, "neighbours_A": {"Rh": [2.45, 2.46, 2.48, 2.48, 2.63, 2.64, 2.64, 2.73, 2.79]}, "next_atom_beyond_those_A": 3.19, "Voronoi_volume_A3": 14.0, "from_the_nearest_Rh_site_A": 1.4, "Bader_charge_e": 0.21}, "Rh_atom_farthest_off_a_site": {"height_A": 1.22, "neighbours_A": {"Rh": [2.47, 2.48, 2.51, 2.52, 2.63, 2.71, 2.78, 2.78], "Os": [2.64]}, "next_atom_beyond_those_A": 3.09, "Voronoi_volume_A3": 14.3, "from_the_nearest_Rh_site_A": 1.49}, "Os_to_that_A": 2.64, "host_atoms_well_off_their_sites": 3, "over_the_lowest_form_eV": {"r²SCAN": 0.28}}, {"form": "G", "Os": {"height_A": 0.7, "neighbours_A": {"Rh": [2.35, 2.44, 2.44, 2.46, 2.47, 2.57, 2.57, 2.84, 2.84, 2.84]}, "next_atom_beyond_those_A": 3.24, "Voronoi_volume_A3": 12.8, "from_the_nearest_Rh_site_A": 1.91, "Bader_charge_e": 0.21}, "host_atoms_well_off_their_sites": 1, "over_the_lowest_form_eV": {"r²SCAN": 0.31}}, {"form": "H", "Os": {"height_A": 1.18, "neighbours_A": {"Rh": [2.57, 2.59, 2.61, 2.61, 2.63, 2.63, 2.64, 2.65, 2.66, 2.72]}, "next_atom_beyond_those_A": 3.59, "Voronoi_volume_A3": 14.5, "from_the_nearest_Rh_site_A": 0.19, "Bader_charge_e": 0.19}, "Rh_atom_farthest_off_a_site": {"height_A": 0.26, "neighbours_A": {"Rh": [2.39, 2.5, 2.5, 2.55, 2.56, 2.59, 2.6, 2.8, 2.8, 2.81]}, "next_atom_beyond_those_A": 3.37, "Voronoi_volume_A3": 13.5, "from_the_nearest_Rh_site_A": 1.58}, "Os_to_that_A": 4.21, "host_atoms_well_off_their_sites": 3, "over_the_lowest_form_eV": {"r²SCAN": 0.52}}], "lowest_form_over_the_lowest_state_of_Os_here_eV": {"r²SCAN": 1.16, "PBEsol": 1.24, "RPBE": 1.05}, "main_hops": [{"hop": 1, "between_forms": ["one that isn't listed", "E"], "atoms_that_move_A": [["Rh", 1.42], ["Rh", 1.33], ["Rh", 1.17], ["Rh", 1.11], ["Rh", 1.03]], "Rh_at_the_top": {"height_A": 1.61, "neighbours_A": {"Rh": [2.45, 2.46, 2.46, 2.48, 2.6, 2.65, 2.67, 2.87]}, "next_atom_beyond_those_A": 3.1, "Voronoi_volume_A3": 14.4, "Bader_charge_e": 0.01}, "top_over_the_lowest_form_eV": {"r²SCAN": 0.36}}, {"hop": 2, "between_forms": ["E", "F"], "atoms_that_move_A": [["Os", 1.23], ["Rh", 1.13]], "Os_at_the_top": {"height_A": 1.47, "neighbours_A": {"Rh": [2.43, 2.46, 2.47, 2.47, 2.5, 2.59, 2.68, 2.9, 2.91, 2.98]}, "next_atom_beyond_those_A": 3.54, "Voronoi_volume_A3": 13.7, "Bader_charge_e": 0.22}, "top_over_its_two_ends_eV": {"r²SCAN": [0.11, 0.1]}, "top_over_the_lowest_form_eV": {"r²SCAN": 0.38}}, {"hop": 3, "between_forms": ["F", "G"], "atoms_that_move_A": [["Rh", 1.26], ["Rh", 1.13], ["Os", 0.9]], "Os_at_the_top": {"height_A": 1.04, "neighbours_A": {"Rh": [2.45, 2.47, 2.48, 2.52, 2.55, 2.55, 2.59, 2.66, 2.77]}, "next_atom_beyond_those_A": 3.09, "Voronoi_volume_A3": 13.4, "Bader_charge_e": 0.2}, "top_over_its_two_ends_eV": {"r²SCAN": [0.12, 0.09]}, "top_over_the_lowest_form_eV": {"r²SCAN": 0.4}}, {"hop": 4, "between_forms": ["H", "one that isn't listed"], "atoms_that_move_A": [["Rh", 1.49], ["Rh", 1.29], ["Rh", 1.16], ["Rh", 0.97]], "Rh_at_the_top": {"height_A": 1.73, "neighbours_A": {"Rh": [2.44, 2.45, 2.47, 2.52, 2.56, 2.64, 2.65, 2.81, 3.01]}, "next_atom_beyond_those_A": 3.25, "Voronoi_volume_A3": 14.4, "Bader_charge_e": 0.01}, "top_over_the_lowest_form_eV": {"r²SCAN": 0.71}}, {"hop": 5, "between_forms": ["D", "H"], "atoms_that_move_A": [["Os", 1.39], ["Rh", 1.32], ["Rh", 0.99], ["Rh", 0.8]], "Os_at_the_top": {"height_A": 0.77, "neighbours_A": {"Rh": [2.52, 2.59, 2.6, 2.61, 2.67, 2.73, 2.75, 2.77, 2.89]}, "next_atom_beyond_those_A": 3.2, "Voronoi_volume_A3": 15.3, "Bader_charge_e": 0.18}, "top_over_its_two_ends_eV": {"r²SCAN": [0.48, 0.23]}, "top_over_the_lowest_form_eV": {"r²SCAN": 0.75}}], "lowest_route_along_[001]": {"hops_in_a_repeat": 6, "repeat_A": {"[001]": 3.8, "[1-30]": 0.0}, "highest_hop": 3, "migration_barrier_eV": {"r²SCAN": 0.4, "PBEsol": 0.43, "RPBE": 0.35}}, "lowest_route_along_[1-30]": {"hops_in_a_repeat": 10, "repeat_A": {"[001]": 0.0, "[1-30]": 6.01}, "highest_hop": 5, "migration_barrier_eV": {"r²SCAN": 0.75, "PBEsol": 0.7, "RPBE": 0.71}}}], "result": {"in the perfect crystal": {"carried_in_r²SCAN_by": "Os in place of Rh, with one Rh vacancy", "activation_energy_eV": {"r²SCAN": 4.39, "PBEsol": 4.81, "RPBE": 4.14}}, "along [001]": {"carried_in_r²SCAN_by": "Os as an interstitial, or on a site beside an interstitial Rh atom", "activation_energy_eV": {"r²SCAN": 1.56, "PBEsol": 1.66, "RPBE": 1.4}}, "along [1-30]": {"carried_in_r²SCAN_by": "Os as an interstitial, or on a site beside an interstitial Rh atom", "activation_energy_eV": {"r²SCAN": 1.91, "PBEsol": 1.94, "RPBE": 1.76}}, "segregation_energy_eV_negative_if_bound": {"r²SCAN": -0.14, "PBEsol": -0.14, "RPBE": -0.13}, "easiest_top_over_the_lowest_state_in_the_perfect_crystal_eV": {"r²SCAN": 1.42, "PBEsol": 1.52, "RPBE": 1.28}, "easiest_direction_less_the_perfect_crystal_eV": {"r²SCAN": -2.83, "PBEsol": -3.15, "RPBE": -2.74}, "agreement": "The methods agree on the sign. In r²SCAN, PBEsol and RPBE the activation energy is lower along the boundary. They span 0.41 eV, or 13% of the largest.", "with_the_segregation_energy_counted": {"about": "That difference plus the segregation energy is the change in the activation energy of the flux of Os, while it's dilute and in equilibrium with the perfect crystal. A strongly bound one soon fills its sites, and then gains less.", "easiest_direction_less_the_perfect_crystal_eV": {"r²SCAN": -2.97, "PBEsol": -3.29, "RPBE": -2.87}, "agreement": "The methods agree on the sign. In r²SCAN, PBEsol and RPBE that flux has a lower activation energy along the boundary. They span 0.42 eV, or 13% of the largest."}, "log10_rates": {"about": "The common logarithm of (kT/h) exp(−E/kT), per second, with that activation energy as E. The prefactor is assumed, and entropies and correlation are left out, so it may be off by a few powers of ten.", "at_100_C": {"easiest direction": {"r²SCAN": -8.2, "PBEsol": -9.5, "RPBE": -6.0, "spread": 3.5}, "perfect crystal": {"r²SCAN": -46.4, "PBEsol": -52.1, "RPBE": -43.0, "spread": 9.1}}, "at_400_C": {"easiest direction": {"r²SCAN": 1.5, "PBEsol": 0.7, "RPBE": 2.7, "spread": 2.0}, "perfect crystal": {"r²SCAN": -19.7, "PBEsol": -22.9, "RPBE": -17.8, "spread": 5.1}}}}, "structures": {"of": "Os as an interstitial, or on a site beside an interstitial Rh atom, at the boundary, relaxed in r²SCAN", "cell_A": [[7.6012, 6.0093, 0.0], [-7.6012, 6.0093, 0.0], [0.0, 0.0, 23.541]], "boundary_at_z_A": 11.77, "symbols": "Rh Rh Rh Rh Rh Rh Rh Rh Rh Rh Rh Rh Rh Rh Rh Rh Rh Rh Rh Rh Rh Rh Rh Rh Rh Rh Rh Rh Rh Rh Rh Rh Rh Rh Rh Rh Rh Rh Rh Rh Rh Rh Rh Rh Rh Rh Rh Rh Rh Rh Rh Rh Rh Rh Rh Rh Rh Rh Rh Rh Rh Rh Rh Rh Rh Rh Rh Rh Rh Rh Rh Rh Rh Rh Rh Rh Rh Rh Rh Rh Rh Rh Rh Rh Rh Rh Rh Rh Rh Rh Rh Rh Rh Rh Rh Rh Rh Rh Rh Rh Rh Rh Rh Rh Rh Rh Rh Rh Rh Rh Rh Rh Rh Rh Rh Rh Rh Rh Rh Rh Rh Rh Rh Rh Rh Rh Rh Rh Rh Rh Rh Rh Rh Rh Rh Rh Rh Rh Rh Rh Rh Rh Rh Rh Rh Rh Rh Rh Rh Rh Rh Rh Os", "lowest_form_A": [[-1.9, 8.8, 0.58], [-3.8, 6.89, 0.99], [-1.9, 11.11, 1.77], [-1.9, 8.11, 21.77], [-3.8, 9.9, 22.55], [-1.9, 11.8, 22.96], [1.9, 2.79, 0.58], [0.0, 0.88, 0.99], [1.9, 5.11, 1.77], [1.9, 2.1, 21.77], [0.0, 3.89, 22.55], [1.9, 5.79, 22.96], [1.9, 8.8, 0.58], [0.0, 6.89, 0.99], [1.9, 11.11, 1.77], [1.9, 8.11, 21.77], [0.0, 9.9, 22.55], [1.9, 11.8, 22.96], [5.7, 8.8, 0.58], [3.8, 6.89, 0.99], [5.7, 11.11, 1.77], [5.7, 8.11, 21.77], [3.8, 9.9, 22.55], [5.7, 11.8, 22.96], [-3.8, 9.31, 2.25], [-1.9, 7.52, 2.84], [-3.8, 11.71, 3.47], [-1.9, 9.91, 4.08], [-3.8, 8.11, 4.65], [-1.9, 6.32, 5.23], [-3.8, 10.52, 5.86], [-1.9, 8.7, 6.45], [-3.81, 6.92, 7.04], [-1.9, 11.1, 7.66], [-3.8, 9.32, 8.26], [-1.9, 7.54, 8.8], [-1.9, 12.24, 11.2], [-1.9, 9.91, 10.06], [-3.23, 6.65, 13.0], [-1.9, 6.25, 10.98], [-1.91, 8.99, 12.43], [-3.8, 11.05, 12.77], [-0.58, 6.65, 13.0], [-3.83, 8.77, 14.2], [-1.91, 10.44, 14.69], [-3.83, 6.3, 15.38], [-1.9, 8.08, 15.92], [-3.81, 9.91, 16.52], [-1.9, 11.71, 17.07], [-3.81, 7.51, 17.7], [-1.9, 9.32, 18.3], [-3.81, 11.11, 18.89], [-1.9, 6.89, 19.45], [-3.81, 8.7, 20.07], [-1.9, 10.51, 20.7], [-3.8, 6.3, 21.28], [-0.0, 3.3, 2.26], [1.9, 1.5, 2.84], [-0.0, 5.7, 3.47], [1.9, 3.89, 4.09], [0.0, 2.1, 4.68], [1.9, 0.3, 5.24], [0.0, 4.5, 5.87], [1.91, 2.69, 6.47], [-0.01, 0.9, 7.06], [1.92, 5.11, 7.63], [-0.02, 3.32, 8.27], [1.88, 1.51, 8.87], [0.04, 5.72, 9.41], [3.8, 2.11, 10.71], [1.93, 3.92, 10.01], [1.86, 0.26, 11.19], [2.02, 3.05, 12.36], [0.03, 4.52, 11.78], [1.82, 0.83, 13.6], [0.0, 2.69, 14.06], [1.85, 4.46, 14.63], [-0.01, 0.26, 15.3], [1.87, 2.09, 15.94], [-0.02, 3.9, 16.45], [1.91, 5.68, 17.08], [-0.02, 1.49, 17.67], [1.88, 3.3, 18.3], [-0.01, 5.09, 18.87], [1.89, 0.88, 19.45], [-0.01, 2.69, 20.07], [1.9, 4.5, 20.7], [-0.0, 0.3, 21.3], [0.0, 9.31, 2.25], [1.9, 7.51, 2.84], [-0.0, 11.71, 3.47], [1.9, 9.9, 4.09], [-0.0, 8.11, 4.65], [1.9, 6.31, 5.24], [-0.01, 10.51, 5.86], [1.88, 8.7, 6.47], [0.0, 6.92, 7.04], [1.88, 11.12, 7.63], [-0.0, 9.32, 8.26], [1.91, 7.52, 8.87], [-0.01, 11.71, 9.48], [1.86, 9.93, 10.01], [-0.01, 8.12, 10.71], [1.94, 6.26, 11.19], [1.77, 9.06, 12.36], [-0.02, 11.06, 12.77], [1.96, 6.83, 13.59], [0.02, 8.78, 14.2], [1.94, 10.47, 14.63], [0.02, 6.29, 15.38], [1.92, 8.1, 15.94], [0.0, 9.91, 16.52], [1.88, 11.69, 17.07], [0.0, 7.51, 17.7], [1.91, 9.31, 18.3], [0.0, 11.11, 18.89], [1.9, 6.89, 19.45], [0.0, 8.7, 20.07], [1.9, 10.51, 20.7], [0.0, 6.3, 21.28], [3.8, 9.31, 2.26], [5.7, 7.51, 2.85], [3.8, 11.71, 3.47], [5.7, 9.9, 4.1], [3.8, 8.1, 4.68], [5.7, 6.31, 5.26], [3.79, 10.51, 5.87], [5.7, 8.7, 6.48], [3.8, 6.91, 7.06], [5.7, 11.12, 7.65], [3.81, 9.32, 8.27], [5.7, 7.51, 8.89], [3.76, 11.73, 9.41], [3.81, 5.7, 9.48], [3.82, 8.11, 10.69], [7.58, 8.11, 10.69], [5.7, 8.97, 12.37], [3.77, 10.52, 11.78], [5.7, 6.79, 13.6], [3.78, 8.7, 14.06], [5.69, 10.63, 14.47], [3.8, 6.27, 15.3], [5.7, 8.14, 15.86], [3.82, 9.91, 16.45], [5.7, 11.7, 17.04], [3.81, 7.5, 17.67], [5.7, 9.3, 18.29], [3.8, 11.1, 18.87], [5.7, 6.89, 19.45], [3.8, 8.7, 20.07], [5.7, 10.51, 20.7], [3.8, 6.31, 21.3], [5.7, 9.89, 10.01]], "top_of_the_easiest_route_A": [[-1.9, 8.8, 0.58], [-3.8, 6.89, 0.99], [-1.9, 11.11, 1.77], [-1.9, 8.11, 21.77], [-3.8, 9.9, 22.55], [-1.9, 11.8, 22.96], [1.9, 2.79, 0.58], [0.0, 0.88, 0.99], [1.9, 5.11, 1.77], [1.9, 2.1, 21.77], [0.0, 3.89, 22.55], [1.9, 5.79, 22.96], [1.9, 8.8, 0.58], [0.0, 6.89, 0.99], [1.9, 11.11, 1.77], [1.9, 8.11, 21.77], [0.0, 9.9, 22.55], [1.9, 11.8, 22.96], [5.7, 8.8, 0.58], [3.8, 6.89, 0.99], [5.7, 11.11, 1.77], [5.7, 8.11, 21.77], [3.8, 9.9, 22.55], [5.7, 11.8, 22.96], [-3.8, 9.3, 2.25], [-1.9, 7.5, 2.84], [-3.8, 11.7, 3.47], [-1.9, 9.88, 4.1], [-3.79, 8.09, 4.67], [-1.89, 6.29, 5.25], [-3.8, 10.5, 5.84], [-1.88, 8.68, 6.5], [-3.78, 6.88, 7.07], [-1.91, 11.06, 7.64], [-3.85, 9.26, 8.11], [-1.86, 7.5, 9.0], [-3.83, 11.71, 9.39], [-3.82, 7.62, 11.65], [-1.92, 5.93, 11.2], [-1.89, 9.31, 12.56], [-3.81, 11.15, 12.84], [-1.92, 6.92, 13.54], [-3.87, 8.77, 14.12], [-1.92, 10.57, 14.74], [-3.81, 6.34, 15.28], [-1.91, 8.15, 15.9], [-3.82, 9.94, 16.5], [-1.91, 11.74, 17.09], [-3.81, 7.53, 17.67], [-1.91, 9.33, 18.3], [-3.8, 11.13, 18.89], [-1.91, 6.9, 19.44], [-3.8, 8.71, 20.07], [-1.9, 10.52, 20.7], [-3.8, 6.31, 21.28], [-0.0, 3.3, 2.24], [1.91, 1.5, 2.84], [-0.0, 5.69, 3.47], [1.9, 3.88, 4.08], [0.0, 2.09, 4.63], [1.92, 0.28, 5.23], [-0.01, 4.48, 5.86], [1.87, 2.66, 6.44], [0.0, 0.88, 6.99], [1.88, 5.08, 7.61], [0.02, 3.24, 8.26], [1.96, 1.45, 8.9], [0.02, 5.64, 9.5], [1.94, 3.79, 9.96], [-0.0, 2.06, 10.77], [1.79, 0.04, 11.17], [1.84, 3.29, 12.36], [-0.01, 5.11, 12.86], [1.88, 0.95, 13.52], [-0.02, 2.72, 14.06], [1.88, 4.54, 14.67], [-0.01, 0.34, 15.3], [1.87, 2.13, 15.92], [-0.02, 3.93, 16.48], [1.9, 5.72, 17.07], [-0.01, 1.53, 17.69], [1.89, 3.33, 18.3], [-0.01, 5.11, 18.87], [1.9, 0.9, 19.45], [-0.0, 2.7, 20.08], [1.9, 4.51, 20.7], [0.0, 0.3, 21.29], [0.0, 9.3, 2.26], [1.9, 7.5, 2.84], [0.0, 11.69, 3.47], [1.91, 9.88, 4.09], [0.0, 8.08, 4.68], [1.89, 6.3, 5.24], [0.0, 10.49, 5.86], [1.9, 8.67, 6.49], [-0.0, 6.89, 7.1], [1.92, 11.1, 7.6], [0.01, 9.28, 8.26], [1.88, 7.44, 8.92], [0.03, 11.82, 9.32], [2.09, 9.81, 9.94], [-0.01, 7.55, 11.6], [2.01, 6.04, 11.19], [1.9, 9.31, 12.35], [0.0, 11.22, 12.9], [1.89, 6.95, 13.52], [0.03, 8.75, 14.14], [1.9, 10.55, 14.69], [-0.01, 6.34, 15.28], [1.91, 8.14, 15.9], [-0.0, 9.94, 16.51], [1.89, 11.73, 17.07], [-0.0, 7.52, 17.67], [1.9, 9.33, 18.3], [-0.01, 11.13, 18.89], [1.89, 6.91, 19.45], [-0.0, 8.71, 20.07], [1.9, 10.52, 20.7], [-0.0, 6.31, 21.28], [3.8, 9.3, 2.25], [5.7, 7.5, 2.85], [3.81, 11.7, 3.47], [5.7, 9.88, 4.09], [3.79, 8.09, 4.66], [5.7, 6.29, 5.25], [3.82, 10.49, 5.86], [5.72, 8.68, 6.46], [3.79, 6.88, 7.04], [5.72, 11.11, 7.67], [3.83, 9.25, 8.2], [5.69, 7.43, 8.86], [3.81, 11.69, 9.47], [5.7, 9.78, 9.92], [3.82, 8.02, 10.82], [5.75, 5.93, 11.14], [5.69, 9.27, 12.34], [3.78, 11.15, 12.84], [5.68, 6.94, 13.49], [3.79, 8.74, 14.05], [5.69, 10.53, 14.65], [3.79, 6.35, 15.27], [5.69, 8.13, 15.88], [3.8, 9.93, 16.48], [5.69, 11.73, 17.05], [3.8, 7.53, 17.68], [5.69, 9.33, 18.29], [3.79, 11.12, 18.87], [5.69, 6.91, 19.46], [3.8, 8.71, 20.07], [5.7, 10.52, 20.7], [3.8, 6.31, 21.29], [-2.79, 9.58, 10.29], [-0.3, 9.82, 10.73]]}, "notes_on_the_results": {"doubts": ["For Os in place of Rh, with one Rh vacancy, in the perfect crystal: the final single point at its highest point in any direction is magnetic, which lowers it by 0.06 eV in r²SCAN, and it wasn't relaxed in that state."]}, "run_times": ["search for forms and paths on the learned potential PET-MAD, 13 runs (107 to 153 atoms): 2 to 4,082 s each on 8 vCPUs (AMD EPYC, Intel Xeon).", "search for forms and paths on the learned potential PET-MAD, 2 runs (151 to 153 atoms): 2,411 to 7,829 s each on 16 vCPUs (AMD EPYC).", "force constants on the learned potential PET-MAD, from which DFT's optimiser starts, 11 runs (152 to 153 atoms): 42 to 262 s each on 8 vCPUs (AMD EPYC, Intel Xeon).", "r²SCAN relaxations of forms, paths and saddles in the DFT code, 12 runs (152 to 153 atoms): 17 to 130 s each on one H100.", "r²SCAN single point, with a search for lower electronic states, in the DFT code, 20 runs (107 to 153 atoms): 42 to 72 s each on one H100.", "PBEsol stresses of the perfect crystal, for its lattice, in the DFT code (1 atoms): 6 s on 16 vCPUs (AMD EPYC).", "PBEsol single point, with a search for lower electronic states, in the DFT code, 7 runs (152 to 153 atoms): 24 to 32 s each on one H100.", "RPBE stresses of the perfect crystal, for its lattice, in the DFT code (1 atoms): 5 s on 16 vCPUs (AMD EPYC).", "RPBE single point, with a search for lower electronic states, in the DFT code, 7 runs (152 to 153 atoms): 27 to 44 s each on one H100.", "r²SCAN single point, with a search for lower electronic states, in the DFT code (152 atoms): 1,922 s on 16 vCPUs (Intel Xeon 6975P-C).", "PBEsol single point, with a search for lower electronic states, in the DFT code (152 atoms): 24 s on one H200.", "RPBE single point, with a search for lower electronic states, in the DFT code (152 atoms): 23 s on one H200.", "r²SCAN relaxations of forms, paths and saddles in the DFT code, 7 runs (107 to 108 atoms): 322 to 1,110 s each on 8 vCPUs (AMD EPYC 9755).", "PBEsol single point, with a search for lower electronic states, in the DFT code, 5 runs (107 to 108 atoms): 139 to 456 s each on 8 vCPUs (AMD EPYC, AMD EPYC 9755).", "RPBE single point, with a search for lower electronic states, in the DFT code, 5 runs (107 to 108 atoms): 259 to 913 s each on 8 vCPUs (AMD EPYC, AMD EPYC 9755).", "r²SCAN single point, with a search for lower electronic states, in the DFT code (108 atoms): 37 s on one H200."]}